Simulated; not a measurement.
{"formula": "ScMgRuPd", "space_group": "P4mm", "property": "orbital make-up of the electronic states", "method": {"name": "r²SCAN, with Löwdin's projections of the states", "program": "our DFT code", "known_error": "In our tests on 61 crystals, our DFT code and VASP agreed within 0.05 eV on a centre and 1 point on a share nine times in ten, but another choice of orbitals often changes a share by 10 to 60% of itself, and typically moves a centre by 0.1 eV, or by 0.3 for an early metal's d and 0.7 for a metal's p."}, "notes": ["Our DFT code projects the states on free atoms' orbitals, made orthogonal by Löwdin's method, and our own script averages over energy, so counts and shares are approximate.", "A shell's centre is the mean energy of the middle 80% of its filled states, over all its element's atoms, and its marks are the means around their 10% and 90% points. Its count includes its share of the bonds, so a formally empty shell has one too.", "Energies are from the Fermi level, and states are counted down to −12 eV, or −17 for Sc 3d. A shell may have gaps between its marks, so its centre is a mean and needn't be a level. Weight in a distant band can pull a mark far out, and the centre too.", "Densities of states are of both spins, and are converged to about 5%, except beside narrow peaks and in dips. Those at the Fermi level are averaged over about 0.1 eV, so beside a steep edge they take in its tail.", "The rest of the states lies in shells that aren't named, such as most elements' outer s, or in no orbital, as between the atoms. Most metals' empty p shells aren't projected on, so their neighbours' counts and shares take in part of that weight.", "The d shell of Sc is wide enough to take in part of the neighbours' states, so its weight in the filled states and at the Fermi level can be too high."], "values": {"filled_shells": {"Sc 3d": {"electrons_per_atom": 1.8, "centre_eV": -1.91, "lower_mark_eV": -3.8, "upper_mark_eV": -0.4}, "Ru 4d": {"electrons_per_atom": 7.8, "centre_eV": -1.45, "lower_mark_eV": -3.0, "upper_mark_eV": -0.4}, "Pd 4d": {"electrons_per_atom": 9.5, "centre_eV": -3.18, "lower_mark_eV": -4.1, "upper_mark_eV": -1.9}}, "states_at_the_fermi_level_per_eV_per_atom": 0.45, "mean_states_per_eV_per_atom_in_ranges_from_the_fermi_level": {"−1.5 to 0 eV": 1.07, "−0.3 to 0 eV": 0.6, "0 to 0.3 eV": 0.37, "0 to 1.5 eV": 0.33}, "shares_at_the_fermi_level_percent": {"Ru 4d": 33, "Sc 3d": 23, "Pd 4d": 7, "the rest": 37}, "states_at_the_fermi_level_per_eV_per_atom_of_its_element": {"Sc 3d": 0.43, "Ru 4d": 0.6, "Pd 4d": 0.13}}, "structure": {"cell": {"a": 3.219, "c": 6.237}, "sites": [["Sc", "1a", 0, 0, 0], ["Mg", "1a", 0, 0, 0.4767], ["Ru", "1b", 0.5, 0.5, 0.232], ["Pd", "1b", 0.5, 0.5, 0.7253]], "relaxed_in": "r²SCAN", "starting_structure": "a calculated one from the Alexandria database"}, "ground_state": {"method": "r²SCAN", "program": "our DFT code", "energy_above_hull_meV_per_atom": 70, "magnetic_order": "none"}, "notes_on_the_results": {"notes": ["Within 1.5 eV of the Fermi level the density of states, per eV and atom and averaged over about 0.1 eV, is highest (1.50) at −0.75 eV. It stays above half of that from −1.98 to −0.28 eV, which reaches beyond those 1.5 eV. Within 1.5 eV of the Fermi level it is lowest (0.22) at +0.90 eV."]}, "run_times": {"this_property": ["Our DFT code, r²SCAN single point with density of states (4 atoms, 726 k-points, 4,400-point k-mesh for the density of states): 23 s on 4 vCPUs (AMD EPYC)."]}}